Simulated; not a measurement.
{"formula": "KIr(HF2)F4", "space_group": "P1", "property": "Mössbauer parameters", "of": {"nucleus": "193Ir"}, "method": {"name": "r²SCAN", "program": "dft", "known_error": "These runs use the DFT code's usual PAW data, as the ground state did."}, "notes": ["The hyperfine field rests on the calculated magnetic order, leaves out its orbital and dipolar parts, which can be as large, and isn't given as a value. It has hardly been tested at this nucleus, and may be several times off.", "Spin–orbit coupling is left out, which can move the gradients at and beside Ir. In our tests it moved some heavy elements' by next to nothing, and Bi's in Bi₂Se₃ by over half.", "The gradients are those of the magnetic state, whose order, uneven filling of the orbitals or slight distortion can give a site a gradient or an asymmetry that the structure's symmetry forbids.", "The gradient at Ir depends on how its open d shell is filled, which spin–orbit coupling, left out here, can change. In our tests on four salts of Fe with nearly degenerate d orbitals, the splittings were mostly 1.6 to 3 times too large.", "The remaining notes are on the crystal's structure and ground state.", "The magnetic orders were compared without spin–orbit coupling, which is strong on Ir, and can change which is lowest.", "r²SCAN can choose the wrong magnetic order, or give one to a crystal that really has none."], "caution": "The crystal's structure or ground state is in some doubt; see the notes after the results.", "values": {"sites": {"Ir": {"isomer_shift_mm_per_s": -1.8, "quadrupole_splitting_mm_per_s": -2.49, "Vzz_1e21_V_per_m2": -15.7, "asymmetry": 0.4, "Vzz_axis": "towards a neighbouring F", "contact_hyperfine_field_T": null}}}, "structure": {"cell": {"a": 5.006, "b": 5.476, "c": 5.393, "alpha": 91.67, "beta": 95.72, "gamma": 118.59}, "sites": [["K", "1a", 0, 0, 0], ["Ir", "1a", 0.8174, 0.3827, 0.5447], ["H", "1a", 0.3195, 0.8748, 0.5397], ["F", "1a", 0.1442, 0.711, 0.3981], ["F", "1a", 0.4952, 0.0538, 0.6903], ["F", "1a", 0.5778, 0.2533, 0.2212], ["F", "1a", 0.6341, 0.6053, 0.627], ["F", "1a", 1.0064, 0.1591, 0.4742], ["F", "1a", 1.062, 0.5101, 0.8673]], "relaxed_in": "r²SCAN", "starting_structure": "a calculated one from the Alexandria database"}, "ground_state": {"method": "r²SCAN", "program": "dft", "energy_above_hull_meV_per_atom": 27, "magnetic_order": "ferromagnetic", "kind_of_order_is_decided_in_this_method": false}, "notes_on_the_results": {"notes": ["The parameters are for atoms at rest. Velocities are for the γ ray of 73 keV. The splitting has the sign of eQVzz, for the ground level's tabulated quadrupole moment Q of +751 mb (Stone, IAEA, INDC(NDS)-0833, 2021).", "At Ir the calculation gives a contact hyperfine field of −41.6 T, counted as positive along the crystal's net spin moment.", "By Löwdin's projections in the DFT code, Ir's d orbitals hold 6.73 electrons, and dxy + dx²−y² − (dxz + dyz)/2 − dz² is −0.55, with z along the axis of Vzz. These counts move charge from anions to cations, so they compare only between sites with like neighbours, and to about 0.03 electron. A positive imbalance makes Vzz more positive, but uneven p orbitals, which aren't counted, often outweigh it.", "The isomer shift is against Ir metal, from the density at the nucleus by a straight line that is fitted to the measured shifts of 7 sites. So few sites make the known error itself unsure, and five of them are complex ions, which we calculated in salts of our own choice.", "The remaining notes are on the crystal's structure and ground state.", "The crystal's relaxation moved far from the starting structure.", "The magnetic order is undecided, since the lowest states are too close to rank with confidence.", "The gap depends on the order: in r²SCAN and on the same k-points, another state, with opposed spins and no net moment, has a gap that is 0.08 eV wider.", "Without a U, the gap in r²SCAN of a compound with moments on an open d shell can be several times too narrow.", "We don't give the band gap with spin–orbit coupling, which is in doubt."]}, "run_times": {"this_property": ["r²SCAN single point with electric field gradients (9 atoms, 384 k-points, spin-polarised): 84 s on 4 vCPUs (Intel Xeon).", "r²SCAN single point (9 atoms, 384 k-points, spin-polarised): 54 s on 16 vCPUs (Intel Xeon).", "Together these used 20 vCPU-minutes."]}}